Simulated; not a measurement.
{"film": "amorphous In–Ga–Zn oxide (In:Ga:Zn = 1:3:6)", "defect": "one added H", "series": "Added H atoms in amorphous In–Ga–Zn oxide (In:Ga:Zn = 1:3:6), from site to site", "method": "Plane-wave PAW DFT in our DFT code, at the one k-point (¼, ¼, ¼) and at the film's own fixed lattice. r²SCAN found the structures, with the middle of a smooth cutoff at 330 eV in the searches and then at 540 eV. HSE06, DD-PBE0 and HISS are single points at those structures, at 510 eV. DD-PBE0 has 1/ε∞ = 0.288 of exact exchange, by the film's calculated ε∞, and HISS is a double range-separated hybrid. An even number of electrons was relaxed without spin, and then tested for a lower magnetic state in r²SCAN, but in the hybrids only at saddles with a narrow gap. \"HSE06, relaxed\" is no single point, but has each structure converged again in HSE06. At each charge DFT relaxed starting structures about the site, and for a full shell that stayed there a learned potential proposed more. The lowest form at the site was taken, which needn't be the lowest in the cell. Where hops were searched, it then settled, step by step, into any lower minimum that it reaches with its electrons kept, either over less than 0.2 eV or, if that minimum is no hop away, by a way no higher than its lowest hop. Values are for the settled form unless they say otherwise. H was searched throughout one sphere, of radius 3.5 Å about an O, so its forms lie at different places. At +1 it's a hydroxyl. At −1 it was searched as H⁻ on metal, and separately as a hydroxyl beside two electrons that metals trap within 4.2 Å of the H, and a level takes the lower of those in each method unless it says otherwise. That second search mostly began by drawing two metals together as the O between them made way. It had no learned potential, hops or settling, so how fast its form arises is unknown, and charge 0 wasn't started from it. A hop moves an O or H by over 1.5 Å to another site, or changes what an H is bonded to. It keeps any trapped electrons at every minimum and saddle on its way, and in r²SCAN has a barrier back of at least 0.15 eV. Its barrier is r²SCAN's highest saddle over the start, with no zero-point energy or correction for images. Where it has several, those within 0.1 eV of that one were tested too, and some lower ones, as where its prefactor is large. Its rate adds the waiting time over any of them that lengthens the wait by a quarter or more in some method. An untested one may still be the slowest. A rate is along that one way, and counts no time in any minimum but the start. A hop's end may fall further. A single hop may be undone, so these aren't the activation energies of diffusion. Climbing-image nudged elastic bands (NEBs) ran towards the likeliest neighbouring minima. A saddle was sought at each hump, and any that converged was relaxed down both sides, until saddles, or NEBs with no hump, joined the two ends, or a few rounds had run. The lowest hops found are given, with each sort of end in turn. Rates are from harmonic transition-state theory with quantum modes and no thermal expansion, times Skodje and Truhlar's tunnelling factor for a parabolic barrier. A prefactor is one saddle's rate divided by exp(−barrier/kT), so it includes the zero-point energy, which the barrier leaves out. Every method's rate has r²SCAN's prefactor, in which any other mode within 15 cm⁻¹ of zero counts as 15. The modes are the whole cell's, at the lower cutoff. Structures and charges are r²SCAN's. In, Ga and Zn count as bonded to O within 2.65, 2.35 and 2.5 Å, and to H within 2.45, 2.2 and 2.25. A bond to O is broken or made if it passes that by 0.15 Å on both sides. Coordinates are in Å from the O, the vacant site, the H or the middle of two H.", "film's_making": "The film is modelled by 8 cubic, periodic and stoichiometric cells of 154 atoms, with no surface and no hydrogen of their own. A learned potential cooled each from a melt, at 10 K/ps from 1,900 to 700 K, at no pressure. r²SCAN relaxed the cells to zero pressure, though a cube keeps a shear stress of about 1 GPa, and aged them: it put a vacancy (neutral, and +2) or a proton at each O, or a hydride beside each metal atom, relaxed, undid that and relaxed again, and kept any form that was over 0.04 eV lower with no O–O or metal–metal bond. A wider search can still find lower ones. A sputtered or ALD film isn't made so, and its structure may differ.", "known_errors": "At 34 sites r²SCAN's search was repeated with twice the effort and another seed. Of their 50 lowest barriers, 37 stayed within 0.05 eV. The rest moved by a median of 24%, and three several-fold, mostly as the defect began in another form. At the full cutoff and with opposite finite differences, 12 hops' r²SCAN prefactors moved by 0.08 of a decade (root mean square; 20%), but the harmonic approximation itself wasn't tested. Converged again in cells eight times as large, in r²SCAN at the lower cutoff, 61 barriers moved by 0.10 eV (root mean square; 12% of their mean), and most where the defect rearranges the film widely. Nine more had saddles whose filled level lay over r²SCAN's conduction edge or within 0.3 eV of it, and at least four of those ionised. Even with their electrons kept at the defect, the nine fell by 25% on average (17% in HSE06 at those structures), and two by over 75%. At the same structures, 31 r²SCAN barriers differed in VASP by 0.05 eV (root mean square; 6%). Against the RPA at the same structures, 36 barriers of defects with H were on average 12% lower in r²SCAN, and 7 to 8% in HSE06 and DD-PBE0, while HISS's scattered by 12%. For 24 of bare vacancies, the root mean square difference was 5% in HSE06 and DD-PBE0, 10% in r²SCAN and 14% in HISS. ", "lab_check": "We found no measurement of single hops in a film, or of H⁻'s, so only H⁺'s long-range diffusion was tested. For H⁺ in crystalline In₂O₃, HSE06's diffusivity at 450 °C was 6 times the measured one, within our bar of 30 times, but its activation energy was 44% (0.21 eV) too high, which misses our bar of 25%. In amorphous InGaZnO₄, HSE06's diffusivity (a geometric mean of eight cells) was off from four measured ones by a factor of 12 (from the logarithms' root mean square), within the bar of 30, being about 12 times too low at 100 °C and 19 times too high at 400. Its activation energy was 54% (0.44 eV) over the slope through those four, which misses the bar of 25%, and the other methods' were 46 to 68% over. The search was widened after the first comparison, in which HSE06 had a factor of 14 and 61%. The four are from one study, by way of a later paper's figure, of films rich in H whose ratio we took to be 1:1:1, and don't lie on one line: deuterium's slope up to 200 °C is 0.89 eV, and H's from 300 °C is 1.29. In crystalline ZnO, where we set no bar as measured slopes disagree, HSE06's diffusivity at 300 °C was about 85 times two measured ones, which traps may lower. Models of films' anneals and transistors' drift that were built on like calculations have missed their tests against measurements.", "cell": {"atoms": "In7 Ga21 Zn42 O84", "side_Å": 12.38, "film's_density_g/cm³": 5.44}, "site": "cell 2, site 124, an O that was chosen at random, apart from its cell's others", "charges": [{"charge": "+1", "start": {"hydrogen_is": "a hydroxyl", "hydrogen": [{"nearest_O_Å": 0.982, "next_O_Å": 1.72, "between_those_O_Å": 2.67, "nearest_O's_metals": "Ga at 1.85 Å (5 O), Ga at 2.04 Å (5 O)", "Bader_charge_e": 0.61}]}, "search": "22 relaxations at neighbouring places, 27 NEBs and 33 saddles", "hops": [{"hop": "the proton moves to another O", "saddles_on_the_way": 2, "H_moves_Å": [3.31], "film's_change": {"furthest_move": "O by 2.34 Å", "move_over_0.5_Å": "2 O and 1 Ga", "bonds_broken": "1 Ga–O and 3 Zn–O", "bonds_made": "3 Zn–O"}, "saddle": {"its_unstable_mode_moves_most": "H", "hydrogen": [{"nearest_O_Å": 1.228, "next_O_Å": 1.24, "between_those_O_Å": 2.45, "nearest_O's_metals": "Ga at 1.93 Å (5 O), Zn at 2.01 Å (4 O), Zn at 2.12 Å (4 O)", "Bader_charge_e": 0.63}], "atoms_within_3.5_Å_of_the_moving_H_xyz": "H 0.00 0.00 0.00; O 1.11 0.35 -0.38; O -1.04 -0.30 0.61; Zn 0.47 1.97 0.82; Zn 1.75 -1.28 -1.37; Zn -0.62 -1.70 1.85; O -1.19 2.33 -0.18; Ga -2.50 -0.65 -0.53; O 0.06 -1.88 -2.06; Zn -2.21 1.15 1.64; O 0.72 -2.78 0.89; O -2.17 0.23 -2.11; Ga 2.36 1.41 -1.41; O 0.33 1.79 2.68; Zn -0.48 -3.19 -0.69; Ga -1.85 2.04 -1.82; O 1.87 2.93 -0.16", "imaginary_wavenumber_cm⁻¹": 949}, "end": {"hydrogen_is": "a hydroxyl", "hydrogen": [{"nearest_O_Å": 0.997, "next_O_Å": 1.76, "between_those_O_Å": 2.73, "nearest_O's_metals": "Zn at 1.94 Å (4 O), Ga at 1.94 Å (4 O), Zn at 2.17 Å (5 O)", "Bader_charge_e": 0.63}]}, "end_over_the_start_eV": {"r²SCAN": 0.47, "HSE06": 0.5, "DD-PBE0": 0.52, "HISS": 0.59, "HSE06, relaxed": 0.5}, "barrier_eV": {"r²SCAN": 0.65, "HSE06": 0.7, "DD-PBE0": 0.73, "HISS": 0.83, "HSE06, relaxed": 0.7}, "barrier's_range_across_methods": {"eV": 0.18, "percent_of_their_mean": 25}, "zero-point_change_eV": -0.18, "other_saddles_that_slow_it": [{"over_r²SCAN's_highest_eV": {"r²SCAN": -0.1, "HSE06": -0.15, "DD-PBE0": -0.2, "HISS": -0.33}, "imaginary_wavenumber_cm⁻¹": 114, "zero-point_change_eV": -0.01, "prefactor_THz": {"100 °C": 11.0, "250 °C": 12.0, "400 °C": 12.0}}], "rates": {"100 °C": {"prefactor_THz": 3600.0, "log10_of_the_rate_per_second": {"r²SCAN": 5.7, "HSE06": 5.5, "DD-PBE0": 5.4, "HISS": 4.3, "HSE06, relaxed": 5.6}, "range_in_decades": 1.3, "H's_rate_over_D's": 1.2}, "250 °C": {"prefactor_THz": 1100.0, "log10_of_the_rate_per_second": {"r²SCAN": 7.8, "HSE06": 7.7, "DD-PBE0": 7.6, "HISS": 7.0, "HSE06, relaxed": 7.7}, "range_in_decades": 0.8, "H's_rate_over_D's": 1.2}, "400 °C": {"prefactor_THz": 580.0, "log10_of_the_rate_per_second": {"r²SCAN": 9.0, "HSE06": 8.9, "DD-PBE0": 8.9, "HISS": 8.5, "HSE06, relaxed": 8.9}, "range_in_decades": 0.5, "H's_rate_over_D's": 1.1}}, "notes": ["Its rates, and H's over D's (in r²SCAN), count the other saddle given too, while the barrier and the prefactor beside them are those of r²SCAN's highest alone. A height over it is from single points at both saddles, as the search left them, with spin tested only at a narrow gap. Relaxed HSE06 takes HSE06's."]}, {"hop": "the proton moves to another O", "saddles_on_the_way": 3, "H_moves_Å": [4.08], "film's_change": {"furthest_move": "O by 2.87 Å", "move_over_0.5_Å": "3 O, 1 Ga and 1 Zn", "bonds_broken": "1 Ga–O and 4 Zn–O", "bonds_made": "1 Ga–O and 5 Zn–O"}, "saddle": {"its_unstable_mode_moves_most": "H", "hydrogen": [{"nearest_O_Å": 1.229, "next_O_Å": 1.23, "between_those_O_Å": 2.44, "nearest_O's_metals": "Ga at 1.91 Å (4 O), Zn at 2.00 Å (4 O), Zn at 2.05 Å (5 O)", "Bader_charge_e": 0.61}], "atoms_within_3.5_Å_of_the_moving_H_xyz": "H 0.00 0.00 0.00; O -0.31 -1.13 0.38; O 0.56 1.02 -0.40; Zn 0.86 -0.51 -1.86; Ga 1.50 -1.62 0.75; Zn -1.83 -0.61 1.58; Zn -0.74 2.37 0.37; O -2.34 0.86 0.48; O 2.32 -1.21 -0.84; O -0.94 -0.92 -2.42; Zn -1.47 -2.16 -0.96; O 2.04 -0.36 1.99; Zn 2.49 1.34 0.72; Ga 1.41 2.25 -1.79; O -1.09 -0.07 3.29", "imaginary_wavenumber_cm⁻¹": 904}, "end": {"hydrogen_is": "a hydroxyl", "hydrogen": [{"nearest_O_Å": 0.993, "next_O_Å": 1.79, "between_those_O_Å": 2.71, "nearest_O's_metals": "Ga at 1.96 Å (4 O), Zn at 2.08 Å (4 O), Zn at 2.10 Å (5 O)", "Bader_charge_e": 0.61}]}, "end_over_the_start_eV": {"r²SCAN": 0.57, "HSE06": 0.6, "DD-PBE0": 0.63, "HISS": 0.77, "HSE06, relaxed": 0.6}, "barrier_eV": {"r²SCAN": 0.76, "HSE06": 0.81, "DD-PBE0": 0.85, "HISS": 1.03, "HSE06, relaxed": 0.81}, "barrier's_range_across_methods": {"eV": 0.27, "percent_of_their_mean": 32}, "zero-point_change_eV": -0.18, "other_saddles_that_slow_it": [{"over_r²SCAN's_highest_eV": {"r²SCAN": -0.11, "HSE06": -0.14, "DD-PBE0": -0.17, "HISS": -0.29}, "imaginary_wavenumber_cm⁻¹": 199, "zero-point_change_eV": -0.07, "prefactor_THz": {"100 °C": 160.0, "250 °C": 120.0, "400 °C": 110.0}}, {"over_r²SCAN's_highest_eV": {"r²SCAN": -0.21, "HSE06": -0.26, "DD-PBE0": -0.32, "HISS": -0.53}, "imaginary_wavenumber_cm⁻¹": 114, "zero-point_change_eV": -0.01, "prefactor_THz": {"100 °C": 11.0, "250 °C": 12.0, "400 °C": 12.0}}], "rates": {"100 °C": {"prefactor_THz": 1500.0, "log10_of_the_rate_per_second": {"r²SCAN": 4.8, "HSE06": 4.2, "DD-PBE0": 3.6, "HISS": 1.3, "HSE06, relaxed": 4.2}, "range_in_decades": 3.5, "H's_rate_over_D's": 2.4}, "250 °C": {"prefactor_THz": 440.0, "log10_of_the_rate_per_second": {"r²SCAN": 7.1, "HSE06": 6.7, "DD-PBE0": 6.4, "HISS": 4.7, "HSE06, relaxed": 6.7}, "range_in_decades": 2.4, "H's_rate_over_D's": 1.9}, "400 °C": {"prefactor_THz": 230.0, "log10_of_the_rate_per_second": {"r²SCAN": 8.4, "HSE06": 8.2, "DD-PBE0": 7.9, "HISS": 6.7, "HSE06, relaxed": 8.2}, "range_in_decades": 1.8, "H's_rate_over_D's": 1.6}}, "notes": ["Its rates, and H's over D's (in r²SCAN), count the other saddles given too, while the barrier and the prefactor beside them are those of r²SCAN's highest alone. A height over it is from single points at both saddles, as the search left them, with spin tested only at a narrow gap. Relaxed HSE06 takes HSE06's."]}, {"hop": "the proton moves to another O", "saddles_on_the_way": 2, "H_moves_Å": [2.29], "film's_change": {"furthest_move": "O by 2.88 Å", "move_over_0.5_Å": "2 O and 1 Ga", "bonds_broken": "1 Ga–O and 3 Zn–O", "bonds_made": "1 Ga–O and 4 Zn–O"}, "saddle": {"its_unstable_mode_moves_most": "H", "hydrogen": [{"nearest_O_Å": 1.161, "next_O_Å": 1.29, "between_those_O_Å": 2.4, "nearest_O's_metals": "Ga at 1.96 Å (4 O), Zn at 2.02 Å (5 O), Zn at 2.20 Å (5 O)", "Bader_charge_e": 0.63}], "atoms_within_3.5_Å_of_the_moving_H_xyz": "H 0.00 0.00 0.00; O -0.11 -1.09 -0.37; O 0.58 1.01 0.55; Zn 1.95 -0.48 0.09; O -2.50 0.82 -0.56; Zn -0.75 -2.51 0.92; Zn -1.85 -0.26 -2.05; O 2.25 0.49 -1.55; O -1.62 0.42 2.38; Ga 1.98 2.16 0.08; Zn -0.11 2.00 2.14; Ga 0.15 -2.47 -1.75; Ga -2.86 0.03 1.06; O -0.46 0.73 -3.04; Ga 1.21 0.01 -2.99; O 0.32 -2.14 2.53; Ga -2.21 2.65 -0.37", "imaginary_wavenumber_cm⁻¹": 780}, "end": {"hydrogen_is": "a hydroxyl", "hydrogen": [{"nearest_O_Å": 0.983, "next_O_Å": 1.87, "between_those_O_Å": 2.82, "nearest_O's_metals": "Zn at 1.95 Å (4 O), Zn at 2.04 Å (5 O), Ga at 2.05 Å (4 O)", "Bader_charge_e": 0.61}]}, "end_over_the_start_eV": {"r²SCAN": 0.61, "HSE06": 0.65, "DD-PBE0": 0.68, "HISS": 0.75, "HSE06, relaxed": 0.65}, "barrier_eV": {"r²SCAN": 0.88, "HSE06": 0.9, "DD-PBE0": 0.9, "HISS": 0.9, "HSE06, relaxed": 0.9}, "barrier's_range_across_methods": {"eV": 0.02, "percent_of_their_mean": 2}, "zero-point_change_eV": -0.12, "rates": {"100 °C": {"prefactor_THz": 1200.0, "log10_of_the_rate_per_second": {"r²SCAN": 3.1, "HSE06": 3.0, "DD-PBE0": 2.9, "HISS": 2.9, "HSE06, relaxed": 3.0}, "range_in_decades": 0.2, "H's_rate_over_D's": 4.5}, "250 °C": {"prefactor_THz": 400.0, "log10_of_the_rate_per_second": {"r²SCAN": 6.1, "HSE06": 6.0, "DD-PBE0": 5.9, "HISS": 5.9, "HSE06, relaxed": 6.0}, "range_in_decades": 0.1, "H's_rate_over_D's": 2.9}, "400 °C": {"prefactor_THz": 230.0, "log10_of_the_rate_per_second": {"r²SCAN": 7.7, "HSE06": 7.6, "DD-PBE0": 7.6, "HISS": 7.6, "HSE06, relaxed": 7.6}, "range_in_decades": 0.1, "H's_rate_over_D's": 2.3}}}]}, {"charge": "−1", "start": {"hydrogen_is": "H on metal", "hydrogen": [{"nearest_O_Å": 2.538, "its_metals": "Ga at 1.59 Å (3 O)", "Bader_charge_e": -0.46}]}, "search": "22 relaxations at neighbouring places, 16 NEBs and 21 saddles", "ionising": "It can give electrons to the conduction band, as it becomes a hydroxyl. In r²SCAN the lowest such way found has its top 1.75 eV over the start. That is only an upper bound, and has no rate, since the band lies well over its true edge at this k-point.", "hops": [{"hop": "H moves among the metals", "saddles_on_the_way": 1, "H_moves_Å": [2.33], "film's_change": {"furthest_move": "O by 1.32 Å", "move_over_0.5_Å": "1 O, 1 Ga and 1 Zn", "bonds_broken": "2 Zn–O", "bonds_made": "1 In–O, 2 Ga–O and 1 Zn–O"}, "saddle": {"its_unstable_mode_moves_most": "H", "hydrogen": [{"nearest_O_Å": 2.443, "its_metals": "Zn at 1.88 Å (4 O), Ga at 1.95 Å (4 O), Zn at 2.24 Å (4 O)", "Bader_charge_e": -0.51}], "atoms_within_3.5_Å_of_the_moving_H_xyz": "H 0.00 0.00 0.00; Zn -0.87 -1.64 -0.32; Ga -1.45 1.05 0.76; Zn 0.07 1.11 -1.94; O -2.21 -0.72 0.76; O 0.24 -0.77 -2.37; O -1.17 2.11 -0.82; O -0.69 1.52 2.32; O 2.68 -1.04 -0.14; O 0.37 -2.73 0.86; Ga 1.80 -1.49 -1.74; Ga 2.74 0.56 1.33; Zn 2.08 -2.13 1.43; O 2.02 -0.61 2.66", "imaginary_wavenumber_cm⁻¹": 81}, "end": {"hydrogen_is": "H on metal", "hydrogen": [{"nearest_O_Å": 2.274, "its_metals": "Zn at 1.63 Å (4 O), Ga at 1.84 Å (4 O)", "Bader_charge_e": -0.46}]}, "end_over_the_start_eV": {"r²SCAN": 0.64, "HSE06": 0.7, "DD-PBE0": 0.7, "HISS": 0.76, "HSE06, relaxed": 0.7}, "barrier_eV": {"r²SCAN": 0.98, "HSE06": 1.03, "DD-PBE0": 1.05, "HISS": 1.19}, "barrier's_range_across_methods": {"eV": 0.2, "percent_of_their_mean": 19}, "zero-point_change_eV": -0.08, "rates": {"100 °C": {"prefactor_THz": 250.0, "log10_of_the_rate_per_second": {"r²SCAN": 1.1, "HSE06": 0.5, "DD-PBE0": 0.2, "HISS": -1.6}, "range_in_decades": 2.7, "H's_rate_over_D's": 1.4}, "250 °C": {"prefactor_THz": 160.0, "log10_of_the_rate_per_second": {"r²SCAN": 4.7, "HSE06": 4.3, "DD-PBE0": 4.1, "HISS": 2.8}, "range_in_decades": 2.0, "H's_rate_over_D's": 1.3}, "400 °C": {"prefactor_THz": 130.0, "log10_of_the_rate_per_second": {"r²SCAN": 6.7, "HSE06": 6.4, "DD-PBE0": 6.2, "HISS": 5.2}, "range_in_decades": 1.5, "H's_rate_over_D's": 1.2}}, "notes": ["At the saddle, a run in relaxed HSE06 failed."]}, {"hop": "from H on metal to a hydroxyl", "saddles_on_the_way": 1, "H_moves_Å": [2.33], "film's_change": {"furthest_move": "O by 0.82 Å", "move_over_0.5_Å": "2 O and 1 Ga", "bonds_broken": "2 Ga–O", "bonds_made": "1 Ga–O"}, "saddle": {"its_unstable_mode_moves_most": "H", "hydrogen": [{"nearest_O_Å": 1.482, "its_metals": "Ga at 1.62 Å (3 O)", "Bader_charge_e": -0.02}], "atoms_within_3.5_Å_of_the_moving_H_xyz": "H 0.00 0.00 0.00; O 0.15 0.68 1.31; Ga 0.91 -0.93 -0.97; Zn -1.09 -0.87 1.85; Zn -0.75 2.31 1.07; O -2.59 0.02 0.87; O 0.16 -2.35 1.52; O 2.56 -1.27 0.03; O 1.90 0.13 -2.15; Zn 1.89 1.16 1.96; Zn 1.94 -1.73 2.05; O 0.92 -2.61 -1.88; Zn 0.15 -3.36 -0.12; Ga -3.29 -0.24 -0.75; Ga 3.27 0.45 -0.82; O -2.03 2.78 -0.38", "imaginary_wavenumber_cm⁻¹": 961}, "end": {"hydrogen_is": "a hydroxyl", "hydrogen": [{"nearest_O_Å": 0.988, "next_O_Å": 2.76, "between_those_O_Å": 2.84, "nearest_O's_metals": "Zn at 1.93 Å (4 O), Zn at 1.98 Å (4 O), Zn at 2.30 Å (5 O)", "Bader_charge_e": 0.49}], "trapped_electrons": {"of_the_highest_filled_level": "Ga with 3 O has 32% (and gains 1.05 e)"}}, "end_over_the_start_eV": {"r²SCAN": 0.79, "HSE06": 0.82, "DD-PBE0": 0.85, "HISS": 0.96, "HSE06, relaxed": 0.82}, "barrier_eV": {"r²SCAN": 1.44, "HSE06": 1.56, "DD-PBE0": 1.6, "HISS": 1.71, "HSE06, relaxed": 1.57}, "barrier's_range_across_methods": {"eV": 0.26, "percent_of_their_mean": 17}, "zero-point_change_eV": -0.06, "rates": {"100 °C": {"prefactor_THz": 600.0, "log10_of_the_rate_per_second": {"HSE06": -6.4, "DD-PBE0": -6.9, "HISS": -8.3, "HSE06, relaxed": -6.4}, "range_in_decades": 2.0, "H's_rate_over_D's": 2.4}, "250 °C": {"prefactor_THz": 330.0, "log10_of_the_rate_per_second": {"HSE06": -0.6, "DD-PBE0": -0.9, "HISS": -1.9, "HSE06, relaxed": -0.6}, "range_in_decades": 1.4, "H's_rate_over_D's": 1.8}, "400 °C": {"prefactor_THz": 260.0, "log10_of_the_rate_per_second": {"HSE06": 2.7, "DD-PBE0": 2.4, "HISS": 1.6, "HSE06, relaxed": 2.7}, "range_in_decades": 1.1, "H's_rate_over_D's": 1.6}}, "notes": ["At the saddle, in r²SCAN, the highest filled level lies over the conduction edge or within 0.3 eV of it, so in a larger cell the band may take its electrons.", "At the end, in r²SCAN, the highest filled level lies over the conduction edge or within 0.3 eV of it, so in a larger cell the band may take its electrons."]}]}], "note_on_the_runs": "A run of rough relaxations has up to four, with the time of all and the steps of the longest.", "run_times": ["rough r²SCAN relaxations of a search, in our DFT code, 12 runs (155 atoms): 85 to 544 s each on 8 vCPUs (AMD EPYC, Intel Xeon).", "rough r²SCAN bands, with their saddles and descents, in our DFT code, 43 runs (155 atoms): 72 to 2,574 s each on 8 vCPUs (AMD EPYC, Intel Xeon).", "r²SCAN saddle search and single point, in our DFT code, 6 runs (155 atoms): 170 to 199 s each on 8 vCPUs (AMD EPYC).", "single points in HSE06, DD-PBE0, HISS, with the search for lower states, in our DFT code, 10 runs (155 atoms): 34 to 47 s each on one H200.", "HSE06 saddle search and single point, in our DFT code, 4 runs (155 atoms): 22 to 26 s each on one H200.", "r²SCAN relaxation and single point, in our DFT code, 5 runs (155 atoms): 136 to 173 s each on 8 vCPUs (AMD EPYC).", "HSE06 relaxation and single point, in our DFT code, 5 runs (155 atoms): 18 to 21 s each on one H200.", "the whole cell's rough r²SCAN force constants, by finite differences, in our DFT code, 7 runs (155 atoms): 130 to 152 s each on one H200.", "the whole cell's rough r²SCAN force constants, by finite differences, in our DFT code, 2 runs (155 atoms): 164 to 210 s each on one H100.", "single points in r²SCAN, HSE06, DD-PBE0, HISS, with the search for lower states, in our DFT code, 4 runs (155 atoms): 40 to 45 s each on one H100."]}